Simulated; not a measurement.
{"formula": "C4H12CuN10O8", "space_group": "P2_1/c", "property": "magnetic ground state among collinear orders", "method": {"name": "r²SCAN+rVV10", "program": "dft", "known_error": "On insulators without a U in our tests, it told rightly whether a magnet has a net moment or is an antiferromagnet in 124 of 135, missed measured ordered moments by 0.4 μB on average, and gave an order to 9 of 22 that really have none. Its competing phases and elements may have used any of our builds. Put on one zero, their energies agreed within 0.13 meV per atom in nine of ten, but about one magnetic run in fifty ended in another state."}, "notes": ["The moments are spins alone, and a site's is that within a sphere whose radius is about 0.4 of its atom's shortest bond.", "A label such as N1 counts that element's sites, in the structure's order.", "Without a U, the gap in r²SCAN+rVV10 of a compound with moments on an open d shell can be several times too narrow."], "caution": "Some of these results are doubtful; see the notes after them.", "values": {"magnetic_order": "ferromagnetic", "kind_of_order_is_decided_in_this_method": false, "net_moment_μB_per_formula_unit": 1.0, "magnetisation_T": 0.037, "site_moments_μB": {"Cu": 0.63, "N1": 0.03, "N3": 0.03}, "list_of_orders": [{"order": "spins opposed in none of the Cu–Cu pairs at 6.79 Å, all at 7.24 Å and half at 7.31 Å", "energy_meV_per_magnetic_atom": -0.2}, {"order": "spins opposed in none of the Cu–Cu pairs at 6.79 Å, none at 7.24 Å and all at 7.31 Å", "energy_meV_per_magnetic_atom": 0.0}, {"order": "spins opposed in none of the Cu–Cu pairs at 6.79 Å, none at 7.24 Å and half at 7.31 Å", "energy_meV_per_magnetic_atom": 0.0}, {"order": "parallel spins", "energy_meV_per_magnetic_atom": 0}, {"order": "spins opposed in all of the Cu–Cu pairs at 6.79 Å, all at 7.24 Å and half at 7.31 Å", "energy_meV_per_magnetic_atom": 0.3}]}, "structure": {"cell": {"a": 6.792, "b": 7.241, "c": 12.696, "beta": 95.16}, "sites": [["Cu", "2a", 0, 0, 0], ["C", "4e", 0.3011, 0.258, 0.1065], ["C", "4e", 0.4822, 0.7108, 0.874], ["O", "4e", 0.1815, 0.6381, 0.3514], ["O", "4e", 0.2252, 0.5031, 0.8489], ["O", "4e", 0.4552, 0.0154, 0.8453], ["O", "4e", 0.4769, 0.5928, 0.1024], ["N", "4e", 0.116, 0.6636, 0.6177], ["N", "4e", 0.1906, 0.1845, 0.6812], ["N", "4e", 0.2287, 0.1718, 0.0219], ["N", "4e", 0.3666, 0.636, 0.356], ["N", "4e", 0.4034, 0.534, 0.8734], ["H", "4e", 0.017, 0.7355, 0.1312], ["H", "4e", 0.0412, 0.1937, 0.6693], ["H", "4e", 0.147, 0.5909, 0.6859], ["H", "4e", 0.244, 0.727, 0.6023], ["H", "4e", 0.2571, 0.1327, 0.7496], ["H", "4e", 0.3302, 0.155, 0.9684]], "relaxed_in": "r²SCAN+rVV10", "starting_structure": "a measured one from the Crystallography Open Database"}, "ground_state": {"method": "r²SCAN+rVV10", "program": "dft", "energy_above_hull_meV_per_atom": 464}, "notes_on_the_results": {"notes": ["By their coarse meshes of k-points, the list's energies can be several meV off.", "The lowest orders that were compared lie within 1 meV per magnetic atom of each other, so in this method the crystal would order only below about 10 K, if at all, unless other pairs of spins couple more strongly.", "Its volume ends 6% smaller than in the measured structure from which it began. The calculation leaves out thermal and zero-point expansion.", "The magnetic order is undecided, since the lowest states are too close to rank with confidence. One of them has opposed spins and no net moment, and the values are for another.", "This is the lowest state found from nine collinear starts. The list's distances and energies, per Cu, are from rougher runs with fewer k-points, on the structure relaxed from parallel spins. The differences below zero are too small for those runs to tell, and the lowest had no final run. The list leaves out further states, from +0.5 up."]}}